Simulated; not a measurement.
{"material": "amorphous SiO₂/largely crystalline HfO₂ with an oxide layer of 50% Sr and 50% Ti", "family": "dipole layers between amorphous silica and largely crystalline hafnia", "design": {"dopant": "Sr", "codopant": "Ti", "share": 50}, "added_cations_1e14_per_cm2": {"Sr": 3.63, "Ti": 3.63}, "method": "Learned potentials made this structure. NEP89 quenched the two films, and PET-MAD relaxed them, and then, with every mass set to 25 u, melted the middle of the stack at 5000 K, held it at 3200 K for 4.5 ps, cooled it to 1400 K in 9 ps and then to 100 K, and relaxed it. r²SCAN at 500 eV (PAW, Γ point, dipole correction) then relaxed it for up to 12 steps, towards 0.12 eV/Å. Atoms tagged 0 stayed where the potentials put them, and those tagged 2 moved as one body. The undoped stacks' and crystalline oxides' values were calculated beforehand in the DFT code, with the same PAW files. A threshold shift is the vacuum step of a blank, which is the same stack with a layer of HfO₂, less this stack's.", "check_against_measurements": "This method missed its check: for six elements, differences between mean shifts were 0.32 V off, where 0.25 was allowed and predicting no change gives 0.44. That supports a large change's direction, and not its size. The other quantities are unchecked. Measured with Sr alone, in other stacks: the most negative of five caps of unknown dose (Kirsch et al., Applied Physics Letters, 2008), whose shifts were 0.25 to 0.6 V in size (Sivasubramani et al., VLSI Symposium 2007). Measured with Ti alone, in other stacks: about +0.25 V for 1 nm of its oxide (Maeng et al., Applied Physics Letters 96, 082905, 2010).", "limits": "There is no silicon channel, gate metal or fixed charge, and the layer was put at the interface by hand. The potentials have no explicit long-range electrostatics. PET-MAD's energies favour large dipoles more than r²SCAN's do, so it probably exaggerates differences between layers. The slab's free faces can set its gap. The melt's height is fixed by an assumed volume for each oxide, which the added thickness mostly repeats.", "note": "This is one small glass. Its step scatters from glass to glass by 0.6 to 1.2 V, depending on the layer, so only the mean of many is a prediction. A state's shares are as the DFT code divides it among the atoms, and another division would give other shares.", "zero_of_the_shifts": "The blank only adds HfO₂ to HfO₂, which should shift nothing, yet its vacuum step lies 0.26 ± 0.05 V from that of the stack with no layer, for an unknown cause. So the zero of these shifts is unsure by about that much, and those from the blank were mostly more negative than the measured ones.", "threshold_shift_of_all_cells_V": {"mean": -0.597, "standard_error": 0.075, "cells": 128, "mean_from_the_stack_with_no_layer": -0.332}, "r2SCAN": {"vacuum_step_hafnia_less_silica_eV": -0.385, "slab_gap_eV": 2.979, "highest_filled_state_shares": {"O": 0.96, "Si": 0.0, "Hf": 0.04, "Sr": 0.0, "Ti": 0.0}, "lowest_empty_state_shares": {"O": 0.21, "Si": 0.02, "Hf": 0.01, "Sr": 0.0, "Ti": 0.75}, "threshold_shift_V": -1.238, "largest_force_left_eV_per_angstrom": 0.294, "dopants": {"Sr": {"effective_coordination_number": 5.16, "oxygen_bond_angstrom": 2.524, "share_of_its_oxygens_on_Si": 0.59, "share_of_its_oxygens_on_Hf": 0.41}, "Ti": {"effective_coordination_number": 4.24, "oxygen_bond_angstrom": 1.862, "share_of_its_oxygens_on_Si": 0.39, "share_of_its_oxygens_on_Hf": 0.56}}, "Si_O_Si_bridges": 42, "oxygens_on_one_Si": 12, "O_O_bonds": 0}, "structure_from_the_learned_potentials": {"cell_angstrom": [10.5, 10.5, 29.0], "elements": "O Si O Si O O O Si Si Si Si O O O O O O O Si O O O O O O O O Si Si O O O Si Si Si Si O O O O O Si O Si Si O O Si O O O Si Si Si O O Si O O O O O O O O O O Si Si O O Si O O O O Hf O Hf O Hf O O O O O O O Hf O O O O Hf O Hf Hf Hf Hf Hf O O O O O O O O Hf Hf O O O O O O O O Hf Hf O O Hf O Hf O O Hf O Hf O Hf O O Hf O Hf O Hf Hf O Hf O O O O Sr Ti O O Ti O O Sr O O O Ti Sr Ti O O Sr O", "tags": "11100011011101111000110011011101001011001111000111100000000100000100000112211211111112122112122122112222121111211122211212222222211211212212112211111111111111111111", "positions_angstrom": [[8.808, 6.319, 12.704], [2.569, 1.98, 12.378], [6.979, 2.475, 10.256], [8.991, 2.382, 6.442], [5.299, 9.043, 7.341], [9.316, 6.219, 5.356], [1.202, 1.326, 12.823], [7.351, 2.696, 11.854], [4.609, 7.704, 7.924], [1.93, 4.759, 11.443], [8.234, 10.407, 11.515], [1.542, 10.242, 10.234], [9.418, 9.768, 7.703], [9.038, 4.608, 17.875], [6.882, 5.561, 9.618], [2.724, 6.173, 11.653], [4.34, 5.133, 9.702], [3.86, 3.095, 8.229], [1.38, 1.75, 6.801], [6.755, 5.609, 5.348], [2.582, 3.627, 12.362], [4.88, 7.612, 9.504], [10.026, 8.776, 5.355], [5.055, 3.831, 6.089], [6.133, 7.882, 13.868], [8.57, 0.48, 10.016], [8.08, 2.36, 7.796], [5.493, 6.201, 10.101], [9.371, 5.208, 11.705], [10.319, 8.468, 9.979], [10.437, 7.407, 7.553], [7.89, 1.236, 12.384], [5.292, 5.45, 6.022], [2.692, 6.386, 6.373], [2.582, 0.802, 9.547], [8.342, 5.941, 8.981], [5.84, 6.69, 11.638], [9.415, 5.483, 10.076], [0.071, 2.704, 6.714], [8.96, 0.892, 5.737], [1.947, 4.327, 9.863], [9.39, 4.385, 16.217], [8.524, 3.816, 11.966], [0.504, 9.388, 11.122], [9.948, 10.167, 6.205], [8.339, 5.241, 7.541], [8.464, 3.611, 5.523], [7.595, 1.468, 9.111], [7.08, 9.248, 11.702], [1.278, 8.536, 12.278], [3.749, 1.659, 13.479], [4.161, 2.634, 6.707], [5.199, 0.071, 7.856], [8.218, 5.172, 5.922], [0.951, 0.298, 6.202], [2.693, 2.35, 6.035], [10.4, 7.28, 5.922], [2.547, 5.174, 7.466], [3.906, 0.121, 8.834], [0.436, 4.95, 12.027], [8.208, 7.57, 8.822], [5.4, 6.366, 7.389], [3.919, 6.022, 5.338], [6.625, 0.3, 8.563], [1.715, 1.569, 8.364], [3.066, 1.66, 10.821], [4.995, 1.237, 6.73], [9.597, 8.398, 8.553], [3.162, 4.442, 8.794], [3.12, 7.67, 7.267], [1.366, 6.71, 5.521], [5.922, 8.225, 12.308], [0.807, 6.243, 20.08], [1.949, 9.712, 23.657], [1.95, 6.214, 23.662], [8.686, 6.176, 19.805], [10.271, 2.736, 18.349], [1.948, 2.712, 23.658], [4.717, 7.768, 15.476], [6.182, 6.156, 19.978], [2.206, 7.912, 19.705], [0.998, 4.634, 18.204], [3.365, 2.726, 19.767], [4.888, 9.522, 16.262], [10.047, 5.763, 15.723], [4.354, 4.464, 21.648], [3.721, 4.378, 17.89], [9.604, 4.47, 21.647], [3.1, 7.963, 23.233], [6.029, 8.013, 18.256], [0.966, 7.782, 18.111], [9.608, 7.962, 21.648], [7.743, 0.937, 15.142], [3.097, 0.962, 23.23], [6.875, 0.965, 21.844], [5.029, 9.894, 18.176], [0.514, 9.712, 22.128], [5.765, 6.214, 22.132], [5.075, 6.077, 18.044], [7.538, 8.002, 19.545], [9.601, 0.969, 21.645], [1.629, 4.464, 21.843], [9.64, 9.716, 23.596], [9.638, 2.717, 23.598], [5.913, 6.333, 16.163], [9.642, 6.214, 23.604], [6.301, 4.323, 18.095], [0.952, 9.678, 20.013], [10.268, 9.478, 17.937], [4.861, 2.72, 18.305], [6.879, 4.465, 21.842], [3.398, 6.288, 19.575], [0.827, 0.93, 18.113], [3.4, 9.473, 19.337], [4.35, 0.964, 21.648], [7.201, 6.214, 23.661], [4.391, 9.715, 23.606], [8.047, 3.741, 15.567], [2.401, 4.504, 19.632], [8.346, 0.964, 23.23], [10.224, 9.576, 16.006], [4.391, 6.212, 23.601], [8.35, 7.963, 23.232], [1.634, 7.963, 21.842], [3.097, 4.462, 23.232], [7.198, 2.716, 23.659], [6.881, 7.962, 21.844], [5.761, 2.715, 22.132], [7.2, 9.713, 23.658], [2.28, 0.902, 19.536], [5.461, 2.444, 16.073], [5.762, 9.713, 22.133], [8.703, 1.55, 17.685], [6.254, 9.821, 20.018], [0.511, 2.714, 22.129], [8.704, 2.795, 19.791], [8.348, 4.464, 23.231], [1.626, 0.963, 21.841], [7.644, 1.031, 19.581], [0.514, 6.215, 22.132], [3.709, 1.032, 18.04], [7.521, 4.466, 19.659], [4.356, 7.97, 21.651], [4.388, 2.714, 23.6], [3.597, 7.021, 16.988], [9.693, 9.866, 12.041], [10.185, 1.159, 14.635], [10.1, 6.257, 18.565], [6.123, 2.682, 20.017], [3.033, 7.363, 14.262], [4.891, 2.82, 14.289], [8.669, 9.812, 19.266], [0.0, 3.166, 16.251], [6.842, 5.426, 14.024], [4.387, 8.771, 12.124], [4.215, 4.357, 14.576], [8.996, 7.717, 18.007], [7.323, 1.991, 16.343], [10.031, 7.777, 14.307], [2.927, 7.734, 12.524], [6.209, 3.18, 12.902], [6.32, 1.041, 18.01], [2.258, 5.157, 15.963], [0.936, 2.686, 20.021]]}, "structure_after_r2SCAN": {"cell_angstrom": [10.5, 10.5, 29.0], "elements": "O Si O Si O O O Si Si Si Si O O O O O O O Si O O O O O O O O Si Si O O O Si Si Si Si O O O O O Si O Si Si O O Si O O O Si Si Si O O Si O O O O O O O O O O Si Si O O Si O O O O Hf O Hf O Hf O O O O O O O Hf O O O O Hf O Hf Hf Hf Hf Hf O O O O O O O O Hf Hf O O O O O O O O Hf Hf O O Hf O Hf O O Hf O Hf O Hf O O Hf O Hf O Hf Hf O Hf O O O O Sr Ti O O Ti O O Sr O O O Ti Sr Ti O O Sr O", "tags": "11100011011101111000110011011101001011001111000111100000000100000100000112211211111112122112122122112222121111211122211212222222211211212212112211111111111111111111", "positions_angstrom": [[8.786, 6.339, 12.559], [2.702, 1.948, 12.266], [6.982, 2.525, 10.145], [8.991, 2.382, 6.442], [5.299, 9.043, 7.341], [9.316, 6.219, 5.356], [1.392, 1.133, 12.592], [7.433, 2.733, 11.707], [4.609, 7.704, 7.924], [1.97, 4.778, 11.471], [8.278, 10.445, 11.402], [1.611, 10.237, 10.192], [9.418, 9.768, 7.703], [9.626, 4.872, 17.437], [6.897, 5.55, 9.634], [2.815, 6.157, 11.771], [4.351, 5.13, 9.695], [3.86, 3.095, 8.229], [1.38, 1.75, 6.801], [6.755, 5.609, 5.348], [2.537, 3.584, 12.371], [4.88, 7.605, 9.498], [10.026, 8.776, 5.355], [5.055, 3.831, 6.089], [6.376, 8.091, 13.696], [8.655, 0.55, 9.93], [8.08, 2.36, 7.796], [5.501, 6.194, 10.088], [9.426, 5.22, 11.629], [10.346, 8.508, 9.961], [10.437, 7.407, 7.553], [7.806, 1.238, 12.237], [5.292, 5.45, 6.022], [2.692, 6.386, 6.373], [2.608, 0.822, 9.516], [8.342, 5.941, 8.981], [5.85, 6.724, 11.61], [9.479, 5.489, 10.002], [0.071, 2.704, 6.714], [8.96, 0.892, 5.737], [1.97, 4.366, 9.887], [9.914, 4.656, 15.779], [8.677, 3.762, 11.819], [0.555, 9.436, 11.098], [9.948, 10.167, 6.205], [8.339, 5.241, 7.541], [8.464, 3.611, 5.523], [7.604, 1.472, 9.069], [7.136, 9.27, 11.444], [1.324, 8.546, 12.231], [3.902, 1.642, 13.342], [4.161, 2.634, 6.707], [5.199, 0.071, 7.856], [8.218, 5.172, 5.922], [0.951, 0.298, 6.202], [2.693, 2.35, 6.035], [10.4, 7.28, 5.922], [2.547, 5.174, 7.466], [3.906, 0.121, 8.834], [0.482, 5.032, 12.017], [8.208, 7.57, 8.822], [5.4, 6.366, 7.389], [3.919, 6.022, 5.338], [6.625, 0.3, 8.563], [1.715, 1.569, 8.364], [3.176, 1.741, 10.704], [4.995, 1.237, 6.73], [9.597, 8.398, 8.553], [3.162, 4.442, 8.794], [3.12, 7.67, 7.267], [1.366, 6.71, 5.521], [6.005, 8.303, 12.148], [1.612, 6.554, 19.576], [2.845, 9.991, 23.177], [2.846, 6.494, 23.182], [9.444, 6.439, 19.405], [10.94, 3.019, 17.902], [2.843, 2.991, 23.178], [4.988, 8.172, 15.274], [6.972, 6.483, 19.516], [3.03, 8.171, 19.006], [1.59, 4.896, 17.781], [4.097, 3.004, 19.354], [5.522, 9.932, 15.833], [10.521, 6.052, 15.291], [5.25, 4.744, 21.168], [4.311, 4.722, 17.474], [10.499, 4.749, 21.167], [3.996, 8.242, 22.753], [6.804, 8.293, 17.742], [1.595, 7.966, 17.558], [10.503, 8.241, 21.168], [8.266, 1.086, 14.791], [3.992, 1.242, 22.75], [7.77, 1.244, 21.364], [5.692, 10.15, 17.785], [1.41, 9.992, 21.648], [6.66, 6.493, 21.652], [5.668, 6.419, 17.835], [8.273, 8.287, 19.082], [10.496, 1.248, 21.165], [2.525, 4.744, 21.363], [10.536, 9.996, 23.116], [10.534, 2.996, 23.118], [5.928, 6.534, 15.815], [10.538, 6.493, 23.124], [6.897, 4.678, 17.68], [1.704, 9.899, 19.43], [10.957, 9.699, 17.554], [5.507, 3.038, 17.883], [7.774, 4.745, 21.362], [4.151, 6.481, 19.328], [1.465, 1.228, 17.607], [4.152, 9.874, 19.084], [5.246, 1.243, 21.168], [8.097, 6.493, 23.181], [5.287, 9.994, 23.126], [8.588, 3.96, 15.16], [3.061, 4.749, 19.185], [9.241, 1.244, 22.75], [10.77, 9.789, 15.643], [5.287, 6.491, 23.121], [9.246, 8.242, 22.752], [2.53, 8.243, 21.362], [3.992, 4.741, 22.752], [8.094, 2.995, 23.179], [7.777, 8.242, 21.364], [6.656, 2.994, 21.652], [8.096, 9.992, 23.178], [2.969, 1.177, 19.048], [6.001, 2.752, 15.705], [6.658, 9.992, 21.653], [9.327, 1.895, 17.187], [7.015, 10.09, 19.532], [1.407, 2.994, 21.649], [9.444, 3.067, 19.357], [9.244, 4.744, 22.751], [2.521, 1.243, 21.361], [8.338, 1.326, 19.105], [1.409, 6.494, 21.652], [4.369, 1.327, 17.572], [8.246, 4.736, 19.159], [5.252, 8.249, 21.171], [5.284, 2.993, 23.12], [4.183, 7.892, 17.194], [9.72, 9.916, 11.979], [10.713, 1.382, 14.569], [10.809, 6.515, 18.153], [6.892, 2.973, 19.524], [3.263, 7.596, 14.25], [5.08, 2.852, 14.064], [9.397, 10.12, 18.818], [0.618, 3.529, 15.796], [6.888, 5.49, 13.875], [4.455, 8.843, 12.026], [4.395, 4.391, 14.282], [9.653, 7.978, 17.569], [7.864, 2.214, 15.934], [9.874, 8.077, 14.141], [3.006, 7.81, 12.489], [6.289, 3.314, 12.68], [6.954, 1.317, 17.576], [2.604, 5.378, 15.542], [1.678, 2.967, 19.525]]}, "run_times": ["melt and quench of 2 cells with the learned potential PET-MAD, 64 runs (164 atoms): 2,207 to 5,026 s each on 4 vCPUs (AMD EPYC, Intel Xeon).", "r²SCAN relaxation, 128 runs (164 atoms): 118 to 1,129 s each on 16 vCPUs (AMD EPYC, Intel Xeon).", "HSE06 single point, 4 runs (164 atoms): 443 to 894 s each on 16 vCPUs (AMD EPYC, Intel Xeon)."]}